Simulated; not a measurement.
{"fragment": "Mo(N(CH3)2)3", "formula": "MoC6H18N3", "covered_by": "Si*, 26 in the cell, or 15.7 a nm²", "face": "tetragonal MoSi₂(112)", "about": "Part of a network of reactions for the thermal atomic layer deposition of MoSi2 on itself. The slab was cut from the crystal at rev-vdW-DF2's lattice (a = 3.215, c = 7.867 Å), and is 8.3 Å thick, with its lowest 57% of atoms held and Si outermost. In rev-vdW-DF2 it had the lowest surface energy of 19 endings of 9 low-index faces that aren't polar, each in its smallest cell, at chemical potentials midway between those of the film's equilibria with its two neighbouring solids. In rev-vdW-DF2's tests of this slab with Cl, CO and an adatom, a finer k-mesh than the energies' moved an energy of adsorption by up to 0.02 eV (1.8%), a wider cell (where the site was the same) by 0.03 eV (2.3%), and more held layers by 0.09 eV (7.4%), where the percentages are of those energies' mean size. Its outer atoms shift off their symmetric places, in patterns that lie within 0.02 eV a cell of one another. The film is taken to be this form of the crystal, though it may grow in another, or be amorphous.", "method": "Plane-wave PAW DFT in our DFT code. rev-vdW-DF2 made the structures and vibrations, from starts that learned potentials proposed, and r²SCAN+rVV10, optB88-vdW and RPBE are single points on those structures. optB88-vdW is close kin to rev-vdW-DF2, so their agreement shows little. RPBE has no dispersion, so it binds large fragments too weakly, to the slab and to each other. A star marks what is adsorbed. Energies are electronic, with no zero-point energy unless they say so. PET-MAD ran with D3 dispersion. The slab is Mo32Si80, with its lowest 64 atoms held, in a cell of 1.65 nm² by 30 Å, with a dipole correction. Its k-mesh is 2×2 shifted for structures and 2×2 shifted for energies, which are extrapolated from a Gaussian smearing of 0.2 eV. Each energy had a search for lower electronic states. rev-vdW-DF2's also tested for a magnet, and the other methods have spin only where it found one. In a bond or a structure the slab's atoms are marked (s) and the layer's (l), and z is from the slab's highest atom under the layer alone. Atoms count as bonded within 1.22 times the sum of their covalent radii plus 0.1 Å, and hollows of different stacking aren't told apart. Wavenumbers are with the slab held still, so by the reduced mass the stretch of a bond to one of its atoms is too low, by up to about half where that atom is much the lighter. The layer is held still too, so the stretch of a heavy atom's bond to one of its light atoms can be several times too low. The layer serves as the surface. Its atoms stay near their places in the lowest arrangement found in which all touch the slab, and none of the slab's moves by over about 1.8 Å. Each energy is taken against that layer alone. Whatever the equation names is added to the whole layer. Whether such a layer would form, or last at a process's temperature, isn't tested here.", "the_layer_alone_in_rev-vdW-DF2": {"copies_by_their_bonds": {"Si to 1 Si": 10, "Si to 1 Mo and 2 Si": 4, "Si to 1 Mo and 3 Si": 4, "Si to 1 Mo and 4 Si": 2, "Si to 2 Si": 2, "Si to 1 Mo and 1 Si": 2, "Si to 4 Si": 1, "Si to 3 Si": 1}, "contacts_of_bonding_length_between_copies": {"Si–Si": 41}, "it_rebuilds_the_face": "It moves atoms of the slab by up to about 1.4 Å."}, "known_errors": ["Against 9 binding energies of H, O and small molecules on Ru, Rh and Ir, derived from measurements, the mean absolute error was 0.33 eV (29% of the mean size) in rev-vdW-DF2, 0.49 (43%) in r²SCAN+rVV10, 0.33 (29%) in optB88-vdW and 0.29 (25%) in RPBE. In rev-vdW-DF2, all of them were too strong. RPBE's error is mostly that of NH₃ and two alkanes, which it binds too weakly or not at all. In rev-vdW-DF2, 7 differences between them of over 0.2 eV (0.61 on average) were 25% off, and 100% had the right sign. So rev-vdW-DF2 missed our pass mark (0.2 eV and 25%, with differences under 50% off and 85% right in sign). Trends between faces are barely tested. No measured case had a halogen, a precursor or a large ligand, or was on Mo or a compound.", "In all 26 whole reactions that were checked against tabulated enthalpies (of metal halides, carbonyls and RuO₄), all four methods put the way from the gaseous precursor to the film too far uphill, by a mean 1.6 to 1.9 eV a molecule (47% to 57% of the mean size). Their spread doesn't show this error, and how it's shared among the steps is unknown.", "That check is of clean faces. Among spectators only two values were checked, water's binding among O on Ru and CO's barrier to burning among O on Rh (with 0.44 of a layer, against the measured 0.5), and the mean absolute error was 0.18 eV (20% of the mean size) in rev-vdW-DF2, 0.33 (37%) in r²SCAN+rVV10, 0.18 (21%) in optB88-vdW and 0.27 (30%) in RPBE. These are too few for a pass.", "A lower arrangement may exist. A fragment that is no step's reactant has seldom had such a start.", "Of 161 random states and tops on covered faces, a search twice as long from another seed found one lower by over 0.1 eV for 29 (18%), by 1.12 eV at most, and only a higher one for 25. It found one for 1 of the 2 that had none.", "In 14 random cases with no spin in the narrower cells, VASP's r²SCAN+rVV10 gave the saddles' heights over their two ends within 0.008 eV of this program's on average (1.0% of their mean size), and 0.04 eV at worst."], "search": "The learned potential PET-MAD relaxed 112 starts, and then 96 changes to the lowest. Another learned potential relaxed the lowest again, with more starts. DFT relaxed 4 of the proposed structures.", "reaction": "Mo(solid) + 6 CH4(g) + 3 NH3(g) → Mo(N(CH3)2)3* + 7.5 H2(g)", "its_energy_eV": {"covered": {"rev-vdW-DF2": 4.55, "r²SCAN+rVV10": 5.11, "optB88-vdW": 4.13, "RPBE": 7.47, "range": "3.34 eV, 63% of their mean size (0.98 eV without RPBE)", "signs": "agree"}, "clean": {"rev-vdW-DF2": 3.01, "r²SCAN+rVV10": 3.41, "optB88-vdW": 2.77, "RPBE": 6.34}}, "rise_from_the_clean_face_eV": {"rev-vdW-DF2": 1.54, "r²SCAN+rVV10": 1.7, "optB88-vdW": 1.36, "RPBE": 1.13, "range": "0.57 eV, 40% of their mean size (0.34 eV without RPBE)", "signs": "agree"}, "in_rev-vdW-DF2": {"bonded": "Mo to 5 Si; N to 1 Si (×3)", "bonded_on_the_clean_face": "Mo to 2 Mo and 5 Si; N to 1 Si (×3)", "bonds_to_the_slab_Å": {"Mo1–Si(l)": [2.38, 2.46, 2.46, 2.47, 2.55], "N6–Si(l)": [1.82], "N15–Si(l)": [1.83], "N24–Si(l)": [1.84]}, "own_bonds_Å": {"Mo1–N6": 2.48, "C2–N6": 1.47, "N6–C7": 1.47, "Mo1–N15": 2.42, "C11–N15": 1.47, "N15–C16": 1.47, "Mo1–N24": 2.37, "C20–N24": 1.47, "N24–C25": 1.47}, "bader_charge_e": -1.61, "bader_charges_e": {"Mo1": 0.46, "C2": 0.32, "N6": -1.36, "C7": 0.31, "C11": 0.32, "N15": -1.36, "C16": 0.32, "C20": 0.32, "N24": -1.35, "C25": 0.31}, "work_function_eV": {"the_layer_alone": 4.7, "with_it": 3.5}, "structure_Å": "Mo1 0.00 0.00 3.43; C2 3.18 -0.01 4.73; H3 3.16 1.02 4.36; H4 4.22 -0.39 4.65; H5 2.90 -0.01 5.80; N6 2.26 -0.86 3.96; C7 2.40 -2.26 4.37; H8 1.77 -2.91 3.75; H9 2.11 -2.37 5.43; H10 3.45 -2.60 4.27; C11 -1.26 1.98 5.85; H12 -0.96 1.36 6.71; H13 -1.44 3.01 6.22; H14 -2.19 1.59 5.43; N15 -0.20 1.97 4.82; C16 0.99 2.69 5.31; H17 1.43 2.15 6.17; H18 0.73 3.71 5.64; H19 1.74 2.76 4.52; C20 -0.89 -2.44 5.51; H21 -0.58 -1.90 6.42; H22 -1.62 -3.22 5.80; H23 -0.01 -2.95 5.09; N24 -1.46 -1.51 4.53; C25 -2.77 -1.05 5.01; H26 -3.21 -0.32 4.30; H27 -2.67 -0.57 6.00; H28 -3.48 -1.89 5.11; Si(l) -0.78 2.31 3.12; Si(l) -1.47 0.33 1.58; Si(l) 2.07 -0.45 2.19; Si(l) -1.27 -2.01 2.77; Si(l) 1.04 1.66 1.81"}, "doubts": ["Some of these results are doubtful; see the notes after them."], "notes_on_the_results": {"doubts": ["Mo(N(CH3)2)3* moves an atom of the slab or the layer by 1.15 Å, so it doesn't simply lie on the face as that was cut.", "In rev-vdW-DF2 1 of 4 starts of Mo(N(CH3)2)3* didn't stay as they were. The lowest of those moved an atom of the surface by 1.6 Å, 0.11 eV above the given state.", "The layer itself may not last. In rev-vdW-DF2 a structure of it in which a copy rose out of contact with the slab lay 0.45 eV lower, and was set aside."]}, "run_times": ["a search for a fragment's layers with the learned potential PET-MAD (151 atoms): 5,990 s on 16 vCPUs (AMD EPYC).", "anneals by molecular dynamics, and relaxations with a learned potential, and not DFT, 2 runs (138 to 140 atoms): 32 to 97 s each on one shared H100.", "relaxations with a learned potential, and not DFT, 3 runs (138 to 166 atoms): 2 to 55 s each on one shared H100.", "rev-vdW-DF2 relaxation of a slab in our DFT code, 16 runs (138 to 166 atoms): 125 to 1,508 s each on 16 vCPUs (AMD EPYC, Intel Xeon).", "rev-vdW-DF2 single point on a slab in our DFT code, with a search for lower electronic states, 4 runs (138 to 166 atoms): 54 to 278 s each on 16 vCPUs (AMD EPYC, Intel Xeon).", "a search for a fragment's poses with the learned potential PET-MAD (166 atoms): 2,157 s on 16 vCPUs (AMD EPYC).", "r²SCAN+rVV10 single point on a slab in our DFT code, with a search for lower electronic states, 2 runs (138 to 166 atoms): 135 to 246 s each on 16 vCPUs (AMD EPYC).", "optB88-vdW single point on a slab in our DFT code, with a search for lower electronic states, 2 runs (138 to 166 atoms): 100 to 101 s each on 16 vCPUs (AMD EPYC, Intel Xeon).", "RPBE single point on a slab in our DFT code, with a search for lower electronic states, 2 runs (138 to 166 atoms): 52 to 82 s each on 16 vCPUs (Intel Xeon).", "rev-vdW-DF2 force constants of an adsorbate by finite differences in our DFT code, 5 runs (166 atoms): 964 to 1,672 s each on 16 vCPUs (AMD EPYC, Intel Xeon)."]}